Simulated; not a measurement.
{"conductor": "Mo2N (fcc metal with ordered N in half of its octahedral holes)", "space_group": "I4_1/amd (141)", "shape": "a free-standing (101) film with both faces ending in Mo that, as cut, lies 0.94 Å above the next layer, of Mo and N", "atoms_in_the_bare_cut's_repeat": "Mo4N2", "nominal_thickness_nm_at_r²SCAN's_lattice": 0.37, "series": ["The (101) films of Mo2N (fcc metal with ordered N in half of its octahedral holes) with both faces ending in Mo that, as cut, lies 0.94 Å above the next layer, of Mo and N"], "about": "The ballistic conductance counts the channels that are open along the current, with the atoms at rest. It's the most that this perfect periodic structure could pass, with ideal contacts, and isn't a resistivity: a real line conducts far less once it's longer than a mean free path, and roughness can scatter its surface's states most.", "method": "Plane-wave PAW DFT in VASP, in r²SCAN, PBEsol and RPBE, at 450 eV, with the datasets N and Mo_pv, about 15 Å of vacuum and no dipole correction. The structure is r²SCAN's, and in PBEsol and RPBE it's scaled evenly to that method's own bulk volume, without being relaxed again. The self-consistent run, which gives the work function, has a Gaussian smearing of 0.06 eV, and k-points that span 60 Å or more. In its fixed potential we took the bands and their slopes at 958 k-points in r²SCAN, on a mesh that is 3 times as fine near the Fermi level. Our own script then continued each level linearly across its cell of that mesh, found the chemical potential at 300 K, and averaged the number of open channels over the electrons' energies. The bulk's values are calculated likewise, along the same direction. The nominal thickness is that of a layer that holds the conductor's atoms at the bulk's mean volume for an atom. The excess energy is at 0 K, over as much of the bulk crystal as its atoms make. 1 fΩ m² is 10⁻¹⁵ Ω m², and one quantum is 77.5 µS.", "structure_found_by": "It's a flat cut through the crystal. It keeps r²SCAN's bulk lattice along its plane, in the shortest repeat. PBEsol relaxed all its atoms, both as cut and from a shaken start with no symmetry. The shaken one ended no lower, to within 4 meV, so r²SCAN then relaxed the other. Longer repeats and other packings weren't searched, so it needn't be the lowest form, and a real film might reconstruct or break up. r²SCAN's relaxation has 0.1 eV of smearing, and k-points that span 40 Å or more. With those it also tried a start with parallel moments and one with mixed signs. The cell is 0.013 eV lower with moments, so it was relaxed again with them, and the other methods start from those. Each method's final run also started from larger moments, whose state is taken, with no further relaxation, if it's over 3 meV lower. Another magnetic order may be lower still.", "tests": "Our sums gave free electrons' exact conductance within 1% in one, two and three dimensions, but they can miscount at a node or a small gap, usually upwards, unless the mesh there is very fine. Several metals' bulk conductances are within about 1% of those that a second code, our DFT code, gave by another method, and CoSi's and CuAl2's within 3%. A finer mesh moved most tested bulks' by at most about 1%. In seven films, of Cu, Ru, Mo, NiAl, MoP, CoSi and NbAs, a cutoff of 600 eV, 5 Å more vacuum, denser k-points or a finer mesh for the bands moved r²SCAN's conductance by at most 1.1%, its excess energy by 0.4% and its work function by 0.03 eV (0.7%). ", "lab_check": "The conductance hasn't been checked against measurements. The work functions missed our check, on 24 clean faces of ten elements, in films of 1.5 nm or more, against Derry, Kern and Worth's recommended values (as arXiv:1902.07811 quotes them). On average r²SCAN's were 0.28 eV (5.9%) off, PBEsol's 0.20 eV (4.2%) and RPBE's 0.41 eV (8.7%), mostly too low, where our mark was 5%. Their changes between faces were 38 to 43% off, against a mark of 35%, though about 89% had the right sign.", "doubts": ["Some of these results are doubtful; see the notes after them."], "results": {"r²SCAN": {"ballistic_conductance_along": {"[010]": {"in_quanta_of_2e2_over_h_per_nm_of_width": 3.1, "per_area_of_the_cross_section_per_fOhm_m2": 0.64, "the_bulk's_per_fOhm_m2": 0.922, "over_the_bulk's": 0.694, "quanta_with_the_chemical_potential_shifted_by_eV": {"-0.2": 3.27, "-0.1": 3.01, "+0.1": 3.15, "+0.2": 2.62}, "percent_in_the_up_spin": 44, "conductivity_over_the_bulk's_if_all_states_had_one_lifetime": 0.581}, "[1-1-1]": {"in_quanta_of_2e2_over_h_per_nm_of_width": 4.17, "per_area_of_the_cross_section_per_fOhm_m2": 0.862, "the_bulk's_per_fOhm_m2": 0.89, "over_the_bulk's": 0.969, "quanta_with_the_chemical_potential_shifted_by_eV": {"-0.2": 4.51, "-0.1": 4.52, "+0.1": 3.56, "+0.2": 2.85}, "percent_in_the_up_spin": 47, "conductivity_over_the_bulk's_if_all_states_had_one_lifetime": 0.857}}, "density_of_states_at_the_chemical_potential_per_eV_and_atom_of_the_conductor": 0.658, "the_bulk's_density_of_states": 0.662, "work_function_eV": 3.74, "excess_energy_eV_per_atom": 1.165, "excess_energy_per_nominal_surface_J_m2": 2.92, "moments_in_the_atoms'_spheres_muB": {"least": 0.0, "most": 0.38, "sum": 1.14}}, "PBEsol": {"lengths_scaled_by": 0.9936, "ballistic_conductance_along": {"[010]": {"in_quanta_of_2e2_over_h_per_nm_of_width": 3.09, "per_area_of_the_cross_section_per_fOhm_m2": 0.643, "the_bulk's_per_fOhm_m2": 0.954, "over_the_bulk's": 0.673, "quanta_with_the_chemical_potential_shifted_by_eV": {"-0.2": 4.23, "-0.1": 3.66, "+0.1": 2.59, "+0.2": 2.5}, "percent_in_the_up_spin": 44, "conductivity_over_the_bulk's_if_all_states_had_one_lifetime": 0.357}, "[1-1-1]": {"in_quanta_of_2e2_over_h_per_nm_of_width": 5.96, "per_area_of_the_cross_section_per_fOhm_m2": 1.24, "the_bulk's_per_fOhm_m2": 0.923, "over_the_bulk's": 1.34, "quanta_with_the_chemical_potential_shifted_by_eV": {"-0.2": 4.96, "-0.1": 5.57, "+0.1": 5.64, "+0.2": 4.77}, "percent_in_the_up_spin": 51, "conductivity_over_the_bulk's_if_all_states_had_one_lifetime": 1.01}}, "density_of_states_at_the_chemical_potential_per_eV_and_atom_of_the_conductor": 1.29, "the_bulk's_density_of_states": 0.718, "work_function_eV": 3.91, "excess_energy_eV_per_atom": 1.23, "excess_energy_per_nominal_surface_J_m2": 3.13, "moments_in_the_atoms'_spheres_muB": {"least": 0.0, "most": 0.18, "sum": 0.52}}, "RPBE": {"lengths_scaled_by": 1.0072, "ballistic_conductance_along": {"[010]": {"in_quanta_of_2e2_over_h_per_nm_of_width": 3.13, "per_area_of_the_cross_section_per_fOhm_m2": 0.642, "the_bulk's_per_fOhm_m2": 0.923, "over_the_bulk's": 0.696, "quanta_with_the_chemical_potential_shifted_by_eV": {"-0.2": 3.54, "-0.1": 3.41, "+0.1": 2.7, "+0.2": 2.36}, "percent_in_the_up_spin": 39, "conductivity_over_the_bulk's_if_all_states_had_one_lifetime": 0.486}, "[1-1-1]": {"in_quanta_of_2e2_over_h_per_nm_of_width": 4.65, "per_area_of_the_cross_section_per_fOhm_m2": 0.955, "the_bulk's_per_fOhm_m2": 0.894, "over_the_bulk's": 1.07, "quanta_with_the_chemical_potential_shifted_by_eV": {"-0.2": 4.83, "-0.1": 5.03, "+0.1": 4.31, "+0.2": 3.96}, "percent_in_the_up_spin": 50, "conductivity_over_the_bulk's_if_all_states_had_one_lifetime": 0.935}}, "density_of_states_at_the_chemical_potential_per_eV_and_atom_of_the_conductor": 0.878, "the_bulk's_density_of_states": 0.756, "work_function_eV": 3.59, "excess_energy_eV_per_atom": 1.016, "excess_energy_per_nominal_surface_J_m2": 2.52, "moments_in_the_atoms'_spheres_muB": {"least": 0.0, "most": 0.32, "sum": 0.9}}, "PBEsol+SOC": {"no_result": "It's magnetic in PBEsol, and we added spin–orbit coupling only where there are no moments."}}, "agreement_on_the_conductance_per_area": {"[010]": {"range_across_methods_as_percent_of_their_mean": 0, "it_is": "below the bulk's in every method"}, "[1-1-1]": {"range_across_methods_as_percent_of_their_mean": 37, "it_is": "above the bulk's in some methods, and below it in others"}}, "inside_the_film": {"about": "In r²SCAN. The shares of the conductance along [010] weigh each state by its projections on the atoms' spheres, which favour d orbitals.", "layers": 6, "spacings_of_the_top_layers_in_the_bulk_and_here_A": [[0.937, 0.656], [0.052, -0.154], [0.937, 1.273]], "percent_of_the_conductance_by_layer_from_the_top": [["Mo", 24.0], ["Mo", 22.7], ["N", 3.3], ["N", 3.3], ["Mo", 22.7], ["Mo", 24.0]]}, "structure_in_r²SCAN": {"repeat_A": [[4.2553, 0.0, 0.0], [2.1277, 4.4976, 0.0]], "currents'_directions": {"[010]": [1.0, 0.0, 0.0], "[1-1-1]": [0.428, 0.904, 0.0]}, "atoms_A": [["Mo", 2.128, 2.657, 7.812], ["Mo", 2.128, -0.196, 8.467], ["N", 4.255, 0.167, 8.314], ["N", 2.128, 1.579, 9.586], ["Mo", 4.255, 1.941, 9.433], ["Mo", 0.0, -0.911, 10.088]], "their_moments_muB": [0.38, 0.2, 0.0, 0.0, 0.2, 0.38]}, "notes_on_the_results": {"doubts": ["It has moments in r²SCAN, unlike the bulk in these runs. r²SCAN tends to overestimate a metal's moments, so they may be too large or spurious."]}, "run_times": ["r²SCAN relaxation of a bulk crystal, in VASP, 2 runs (6 atoms): 100 to 253 s each on 16 vCPUs (AMD EPYC).", "r²SCAN bands of a bulk crystal, in VASP (6 atoms): 854 s on 32 vCPUs (AMD EPYC).", "PBEsol relaxation of a bulk crystal, in VASP, 2 runs (6 atoms): 68 to 248 s each on 16 vCPUs (AMD EPYC).", "PBEsol bands of a bulk crystal, in VASP (6 atoms): 453 s on 32 vCPUs (AMD EPYC).", "RPBE relaxation of a bulk crystal, in VASP, 2 runs (6 atoms): 70 to 256 s each on 16 vCPUs (AMD EPYC).", "RPBE bands of a bulk crystal, in VASP (6 atoms): 467 s on 32 vCPUs (AMD EPYC).", "PBEsol bands with spin–orbit coupling of a bulk crystal, in VASP (6 atoms): 1,297 s on 32 vCPUs (AMD EPYC).", "PBEsol relaxation of a film, in VASP, 2 runs (6 atoms): 469 to 498 s each on 16 vCPUs (AMD EPYC).", "r²SCAN relaxation of a film, in VASP, 2 runs (6 atoms): 527 to 597 s each on 16 vCPUs (AMD EPYC, Intel Xeon).", "r²SCAN single point of a film, in VASP, 3 runs (6 atoms): 291 to 794 s each on 16 vCPUs (AMD EPYC, Intel Xeon).", "r²SCAN relaxation of a film, in VASP, which ended unfinished, 2 runs (6 atoms): 995 to 1,517 s each on 16 vCPUs (AMD EPYC).", "r²SCAN bands of a film, in VASP (6 atoms): 7,253 s on 16 vCPUs (AMD EPYC).", "r²SCAN single point of a bulk crystal, in VASP (6 atoms): 1,209 s on 16 vCPUs (AMD EPYC).", "PBEsol bands of a film, in VASP (6 atoms): 3,426 s on 16 vCPUs (Intel Xeon).", "PBEsol single point of a film, in VASP (6 atoms): 295 s on 16 vCPUs (Intel Xeon).", "PBEsol single point of a bulk crystal, in VASP (6 atoms): 386 s on 16 vCPUs (AMD EPYC).", "RPBE bands of a film, in VASP (6 atoms): 3,076 s on 16 vCPUs (AMD EPYC).", "RPBE single point of a film, in VASP (6 atoms): 194 s on 16 vCPUs (AMD EPYC).", "RPBE single point of a bulk crystal, in VASP (6 atoms): 335 s on 16 vCPUs (AMD EPYC)."]}